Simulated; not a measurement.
{"formula": "Na2RuO3", "space_group": "C2/c", "property": "Mössbauer parameters", "of": {"nucleus": "99Ru"}, "method": {"name": "r²SCAN", "program": "dft", "known_error": "In our tests its isomer shifts missed 11 measured ones by 0.06 mm/s on average, of a range of 1.9."}, "notes": ["The parameters are for atoms at rest. Velocities are for the γ ray of 89.4 keV. The coupling is eQVzz, for the excited level's tabulated quadrupole moment Q of +231 mb (Stone, IAEA, INDC(NDS)-0833, 2021). A site's number counts its element's sites in the structure's order.", "The hyperfine field rests on the calculated magnetic order, leaves out its orbital and dipolar parts, which can be as large, and isn't given as a value. In our tests on two oxides, with parallel spins, it was 0.9 and 2.9 times the measured one.", "The isomer shift is against Ru metal, from the density at the nucleus by a straight line that is fitted to the measured shifts of 11 sites. Four of those are complex ions, which we calculated in salts of our own choice. We haven't compared this nucleus's calculated couplings with measured ones.", "The gradients are those of the magnetic state, whose order, uneven filling of the orbitals or slight distortion can give a site a gradient or an asymmetry that the structure's symmetry forbids.", "The gradient at Ru depends on how its open d shell is filled, which spin–orbit coupling, left out here, can change. In our tests on four salts of Fe with nearly degenerate d orbitals, the splittings were mostly 1.6 to 3 times too large.", "The remaining notes are on the crystal's structure and ground state.", "r²SCAN can choose the wrong magnetic order, or give one to a crystal that really has none."], "caution": "The crystal's structure or ground state is in some doubt; see the notes after the results.", "values": {"sites": {"Ru1": {"isomer_shift_mm_per_s": -0.3, "quadrupole_coupling_mm_per_s": 0.73, "Vzz_1e21_V_per_m2": 9.43, "asymmetry": 0.19, "Vzz_axis": "towards a neighbouring O", "contact_hyperfine_field_T": null}, "Ru2": {"isomer_shift_mm_per_s": -0.31, "quadrupole_coupling_mm_per_s": 0.68, "Vzz_1e21_V_per_m2": 8.83, "asymmetry": 0.21, "Vzz_axis": "towards a neighbouring O", "contact_hyperfine_field_T": null}}, "mean_isomer_shift_mm_per_s": -0.3}, "structure": {"cell": {"a": 5.424, "b": 9.311, "c": 10.711, "beta": 99.79}, "sites": [["Na", "4c", 0.25, 0.25, 0], ["Na", "4e", 0, 0.5854, 0.25], ["Na", "8f", 0.2386, 0.4201, 0.5012], ["Ru", "4e", 0, 0.2525, 0.25], ["Ru", "4e", 0, 0.9173, 0.25], ["O", "8f", 0.0979, 0.0852, 0.1473], ["O", "8f", 0.1438, 0.4004, 0.146], ["O", "8f", 0.1446, 0.2295, 0.6466]], "relaxed_in": "r²SCAN", "starting_structure": "a measured one from the Crystallography Open Database"}, "ground_state": {"method": "r²SCAN", "program": "dft", "energy_above_hull_meV_per_atom": 0, "magnetic_order": "antiferromagnetic"}, "notes_on_the_results": {"notes": ["At Ru1 the calculation gives a contact hyperfine field of size 27.8 T.", "At Ru2 the calculation gives a contact hyperfine field of size 27.5 T.", "By Löwdin's projections, Ru1's d orbitals hold 6.27 electrons, and dxy + dx²−y² − (dxz + dyz)/2 − dz² is +0.49, with z along the axis of Vzz; Ru2's d orbitals hold 6.27 electrons, and dxy + dx²−y² − (dxz + dyz)/2 − dz² is +0.49, with z along the axis of Vzz. These counts move charge from anions to cations, so they compare only between sites with like neighbours, and to about 0.03 electron. A positive imbalance makes Vzz more positive, but uneven p orbitals, which aren't counted, often outweigh it.", "The remaining notes are on the crystal's structure and ground state.", "In its magnetic order, a distortion strains the crystal by up to 0.8% and shifts atoms by up to 0.05 Å, which is averaged out in the structure that is given.", "Without a U, the gap in r²SCAN of a compound with moments on an open d shell can be several times too narrow.", "The ground state leaves out spin–orbit coupling, which is strong on Ru, and can change or remove the moments, and with them the order and any gap."]}, "run_times": {"this_property": ["r²SCAN single point with electric field gradients (48 atoms, 72 k-points, spin-polarised): 1.8 min on 16 vCPUs (AMD EPYC).", "r²SCAN single point (48 atoms, 72 k-points, spin-polarised): 2.4 min on 16 vCPUs (AMD EPYC).", "Together these used 67 vCPU-minutes."]}}